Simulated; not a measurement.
{"series": "Defects on a site of Si in C54 TiSi2", "what_changes": "the guest", "about": "These values are gathered from the members' own records, and the series may have further members that aren't given here. A pair of members is compared in the methods that have both. The methods disagree on it if two put it in opposite orders, each by more than any stated margin, and it's otherwise too close to tell if one is within that margin. Signs are counted likewise. A percentage is null where the mean size is within the margin. Agreement between methods doesn't show that they're right.", "quantities": [{"quantity": "the relaxation volume, in Å³", "methods_and_checks": ["Plane-wave PAW DFT, from supercells' stresses, with each method on its own lattice. On about 4×4×4 k-points the main method (PBEsol, or RPBE in Fe, Co and Ni) missed 63 measured volumes of solutes and vacancies in elemental metals by just over 25% of their mean size on average, with every clear sign right, which narrowly fails a mark that was set beforehand. It was worst in iron and for both vacancies that were checked, whose contractions came out about twice the measured ones. No compound was checked. The series' departures from straight lines depend on the k-mesh, and are unsure."], "members": [{"member": "Al on a site of Si", "PBEsol": 3.5, "r²SCAN": 3.6, "RPBE": 3.7}, {"member": "As on a site of Si", "PBEsol": 1.9, "r²SCAN": 2.4, "RPBE": 2.5}, {"member": "B on a site of Si", "PBEsol": -5.8, "r²SCAN": -5.7, "RPBE": -6.2}, {"member": "C on a site of Si", "PBEsol": -7.2, "r²SCAN": -6.4, "RPBE": -6.9}, {"member": "Ga on a site of Si", "PBEsol": 3.4, "r²SCAN": 3.6, "RPBE": 4.1}, {"member": "Ge on a site of Si", "PBEsol": 2.5, "r²SCAN": 2.8, "RPBE": 3.0}, {"member": "In on a site of Si", "PBEsol": 10.5, "r²SCAN": 11.2, "RPBE": 11.8}, {"member": "N on a site of Si", "PBEsol": -6.0, "r²SCAN": -5.1, "RPBE": -5.1}, {"member": "P on a site of Si", "PBEsol": -1.8, "r²SCAN": -1.4, "RPBE": -1.6}, {"member": "S on a site of Si", "PBEsol": -1.5, "r²SCAN": -0.7, "RPBE": -0.7}, {"member": "Sb on a site of Si", "PBEsol": 9.4, "r²SCAN": 10.0, "RPBE": 10.5}, {"member": "Sn on a site of Si", "PBEsol": 10.0, "r²SCAN": 10.6, "RPBE": 11.2}, {"member": "Ti on a site of Si", "PBEsol": 5.0, "r²SCAN": 5.7, "RPBE": 5.9}, {"member": "a vacancy of Si", "PBEsol": -1.1, "r²SCAN": -0.4, "RPBE": -0.7}], "agreement": {"margin": 0.7, "all methods": {"on_each_member's_sign": {"agree": 12, "disagree": 0, "too_close_to_tell": 2}, "on_each_pair's_order": {"agree": 81, "disagree": 0, "too_close_to_tell": 10}}, "r²SCAN against PBEsol": {"on_each_member's_sign": {"agree": 12, "disagree": 0, "too_close_to_tell": 2}, "on_each_pair's_order": {"agree": 82, "disagree": 0, "too_close_to_tell": 9}, "mean_difference": 0.529, "mean_absolute_difference_as_percent_of_the_mean_size": 10.6, "mean_absolute_difference_in_changes_between_members_as_percent_of_their_mean_size": 4.5}, "RPBE against PBEsol": {"on_each_member's_sign": {"agree": 12, "disagree": 0, "too_close_to_tell": 2}, "on_each_pair's_order": {"agree": 81, "disagree": 0, "too_close_to_tell": 10}, "mean_difference": 0.621, "mean_absolute_difference_as_percent_of_the_mean_size": 13.6, "mean_absolute_difference_in_changes_between_members_as_percent_of_their_mean_size": 7.8}}}]}